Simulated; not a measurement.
{"series": "recombinative desorption, as the site's atoms change (reaction: CH₃* + H* → CH₄(g); crystal: Si; face: (111)-2×2 with adatoms; cover of the other sites: none; site: an adatom and the nearest rest atom)", "what_changes": "the site's atoms", "about": "These values are gathered from the members' own records, and the series may have further members that aren't given here. A pair of members is compared in the methods that have both. The methods disagree on it if two put it in opposite orders, each by more than any stated margin, and it's otherwise too close to tell if one is within that margin. Signs are counted likewise. A percentage is null where the mean size is within the margin. Agreement between methods doesn't show that they're right.", "quantities": [{"quantity": "the reaction energy, in eV", "methods_and_checks": ["Plane-wave PAW DFT on slabs in VASP 6.6.1, with no zero-point terms. A learned potential proposed the structures, r²SCAN+rVV10 converged them, and any other method is a single point on those. This sort of step missed our check against measurements. Against 6 measured barriers to the desorption of H₂ from Si, Ge and diamond, and of HCl and HBr from Ge, with zero-point terms added and the lowest of our mechanisms for each, r²SCAN+rVV10 was off by 0.33 eV on average (15% of their mean size), and too high in 4. On the same structures the error was 0.34 eV (15%) in HSE06-D3(BJ), 0.43 eV (19%) in rev-vdW-DF2, 0.49 eV (21%) in RPBE. Of 8 differences over 0.3 eV between those cases, r²SCAN+rVV10 had the right sign in 8, and was off by 0.63 eV (39%) on average. Most of the references rest on desorption peaks with an assumed prefactor, and are uncertain by about 15%. The largest misses, on diamond, are each for one mechanism. These checks, and any counts of repeated searches, are from calculations in our DFT code, another code. On our DFT code's structures for 81 cases, VASP's barriers and energies differed from that code's by a mean 0.016 eV in r²SCAN+rVV10 (1.4% of their mean size), by 0.009 eV or less in HSE06-D3(BJ) and RPBE (under 1%), and by 0.031 eV in rev-vdW-DF2 (3%). In the 38 quickest of 64 cases that were repeated whole, r²SCAN+rVV10's values differed by a median 0.013 eV (1%). But three of those searches ended with another path or site, and had values up to fourfold, or 1.5 eV, apart. RPBE has no dispersion term, so can put a state that dispersion binds, as it does a large adsorbed molecule, far too high. The methods' agreement is therefore also counted without it."], "members": [{"member": "at an adatom and the nearest rest atom (Ge–CH₃ and Ge–H)", "r²SCAN+rVV10": 0.53, "HSE06-D3(BJ)": 0.66, "rev-vdW-DF2": 0.28, "RPBE": 0.06}, {"member": "at an adatom and the nearest rest atom (Si–CH₃ and Si–H)", "r²SCAN+rVV10": 1.56, "HSE06-D3(BJ)": 1.64, "rev-vdW-DF2": 1.33, "RPBE": 1.12}], "agreement": {"margin": 0.03, "all methods but RPBE": {"on_each_member's_sign": {"agree": 2, "disagree": 0}, "on_each_pair's_order": {"agree": 1, "disagree": 0}}, "all methods": {"on_each_member's_sign": {"agree": 2, "disagree": 0}, "on_each_pair's_order": {"agree": 1, "disagree": 0}}, "HSE06-D3(BJ) against r²SCAN+rVV10": {"on_each_member's_sign": {"agree": 2, "disagree": 0}, "on_each_pair's_order": {"agree": 1, "disagree": 0}, "mean_difference": 0.105, "mean_absolute_difference_as_percent_of_the_mean_size": 10.0, "mean_absolute_difference_in_changes_between_members_as_percent_of_their_mean_size": 4.9}, "rev-vdW-DF2 against r²SCAN+rVV10": {"on_each_member's_sign": {"agree": 2, "disagree": 0}, "on_each_pair's_order": {"agree": 1, "disagree": 0}, "mean_difference": -0.24, "mean_absolute_difference_as_percent_of_the_mean_size": 23.0, "mean_absolute_difference_in_changes_between_members_as_percent_of_their_mean_size": 1.9}, "RPBE against r²SCAN+rVV10": {"on_each_member's_sign": {"agree": 2, "disagree": 0}, "on_each_pair's_order": {"agree": 1, "disagree": 0}, "mean_difference": -0.455, "mean_absolute_difference_as_percent_of_the_mean_size": 43.5, "mean_absolute_difference_in_changes_between_members_as_percent_of_their_mean_size": 2.9}}}]}